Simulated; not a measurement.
{"formula": "Sc4Pd2ZnAl", "space_group": "R-3m", "property": "optical response and colour of a metal", "method": {"name": "r²SCAN", "program": "dft", "known_error": "In our tests on 21 metals, its reflectance near 633 nm missed the measured one by 4 percentage points in the median, but by 19 to 28 in copper, TiN and AuAl₂, and in an earlier test by 38 in VN."}, "notes": ["The spectrum is that of independent particles, without local fields or spin–orbit coupling. The free electrons' damping isn't calculated, but taken as 0.1 eV. The transitions between bands are smeared by 0.1 eV, and their lifetimes, which would smooth peaks and dips, are left out.", "A reflectance is a flat surface's at normal incidence, and the colour is that of its mirror reflection in daylight. They and ε are means over polarisations. The film is free-standing and has that mean ε, and the sunlight is AM1.5G. The sphere is far smaller than the wavelength, and a value for a range is a mean over photon energy.", "The lowest plasmon is taken as the first energy at which ε₁ rises through zero with an ε₂ under 2, or under 5 if that zero is sharp. The strongest peak of energy loss can lie far higher. Over 8 eV ε₁ often grazes zero, so the plasmon can be many eV wide, and another zero could have counted. Its energy hasn't been tested against measurement."], "structure": {"cell": {"a": 4.71, "c": 23.093}, "sites": [["Sc", "6c", 0, 0, 0.1225], ["Sc", "6c", 0, 0, 0.373], ["Pd", "6c", 0, 0, 0.245], ["Zn", "3a", 0, 0, 0], ["Al", "3b", 0, 0, 0.5]], "relaxed_in": "r²SCAN", "starting_structure": "a calculated one from the Alexandria database"}, "values": {"unscreened_plasma_energy_of_free_electrons_eV": 4.44, "least_unscreened_plasma_energy_over_polarisations_eV": 4.25, "polarisation_of_plasmon_and_onset": "none, as they are those of the mean ε", "lowest_plasmon_eV": 13.04, "interband_onset_eV": null, "reflectance_percent": {"450 nm": 38, "550 nm": 35, "633 nm": 39, "650 nm": 40}, "permittivity_at_633_nm": {"ε1": 0.16, "ε2": 8.7}, "interband_ε2": {"0.5 eV": 61, "0.75 eV": 19, "1 eV": 9.7, "1.25 eV": 9.0, "1.5 eV": 8.2, "2 eV": 8.3, "3 eV": 8.8, "5 eV": 10}, "colour_CIELAB": {"L*": 67, "a*": 4, "b*": -2, "C*": 4}, "sunlight_absorbed_by_an_opaque_piece_percent": 45, "daylight_through_a_10_nm_film_percent": 45, "width_of_hyperbolic_range_eV": 0.0, "absorption_of_a_small_sphere_in_water_um2_per_um3": {"400 to 700 nm": 21, "700 to 1350 nm": 11}, "mean_interband_ε2_from_800_to_2500_nm": 16}, "ground_state": {"method": "r²SCAN", "program": "dft", "energy_above_hull_meV_per_atom": 37, "magnetic_order": "none"}, "notes_on_the_results": {"notes": ["The free electrons' plasma energy is 4.44 eV (4.5 across c and 4.3 along c). The mean ε₁ first rises through zero at 1.93 eV, but with an ε₂ of 8.8 that is too damped to count as a plasmon. The lowest zero that is sharp, or has little loss, is the plasmon at 13.04 eV.", "Up to 8 eV, the mean ε₂ of the transitions between bands has a local peak of 12 at 4.1 eV. It is already over 1 at 0.3 eV, the lowest energy that is looked at, so no onset is given. A clear window, in which it stays under 1 just above the plasmon, is looked for only where the plasmon lies under 5 eV.", "The absorption of a small sphere of it in water has no strong, clear peak between 0.5 and 5 eV, but rises to 44 μm² per μm³ by 5 eV. The sphere's plasmon needs ε₁ near −3.5 and a small ε₂.", "From 5.11 eV to 5.16 eV, ε₁ is negative for one polarisation and positive for another. But to count as hyperbolic it has to be larger in size than ε₂ in both, and no such range is 0.05 eV wide. Within that stretch it comes nearest at 5.14 eV, where ε is 0.39 + 11i across c and −0.47 + 11i along c."]}, "run_times": {"this_property": ["r²SCAN single point with independent-particle optics (8 atoms, 500 k-points, 123 bands, k·p interpolation between the k-points): 68 s on 4 vCPUs (AMD EPYC)."]}}